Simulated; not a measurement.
{"formula": "K2ZnTe2", "space_group": "Ibam", "property": "large polarons", "method": {"name": "r²SCAN+rVV10, by Fröhlich's model and Feynman's solution of it, from the band masses, the Born charges and the vibrations at Γ, with the response to a field in r²SCAN", "program": "dft", "known_error": "In our tests on six simple semiconductors and halides, the electrons' coupling lay within 20% of the value that follows from measurements in five (listed by Devreese, arXiv:cond-mat/0004497) and was half of it in CuCl (whose measured phonon we took from memory), and holes, edges of d or f bands and compounds of Pb, Bi or Po weren't tested."}, "notes": ["Spin–orbit coupling is left out. Where an edge is made of the levels of Te, other than s levels, it can change that carrier's mass severalfold, and the other values change with the mass.", "Masses are in electron masses, at the polar phonons' energy from each band edge, and α is the Fröhlich coupling. The model leaves out short-range forces, which can trap a carrier whatever its α.", "Here k is in the reciprocal vectors of the cell that is given.", "The remaining notes are on the crystal's structure and ground state.", "The gap in r²SCAN+rVV10 is typically 20 to 30% too narrow, by our tests.", "With spin–orbit coupling a gap in r²SCAN+rVV10 is usually too narrow, so it needn't be nearer the real one than the gap without."], "values": {"electron_frohlich_coupling": 2.47, "electron_polaron_binding_meV": 51, "electron_polaron_mass_m_e": 1.5, "hole_frohlich_coupling": 2.74, "hole_polaron_binding_meV": 57, "hole_polaron_mass_m_e": 2.9, "mean_longitudinal_polar_phonon_meV": 20}, "structure": {"cell": {"a": 7.217, "b": 13.979, "c": 6.883}, "sites": [["K", "8j", 0.1841, 0.359, 0], ["Zn", "4a", 0, 0, 0.25], ["Te", "8j", 0.1959, 0.1076, 0]], "relaxed_in": "r²SCAN+rVV10", "starting_structure": "a calculated one from the Materials Project"}, "ground_state": {"method": "r²SCAN+rVV10", "program": "dft", "energy_above_hull_meV_per_atom": 0, "magnetic_order": "none"}, "notes_on_the_results": {"notes": ["ε∞ is 4.54 and ε₀ is 7.93, and 1/ε∞ − 1/ε₀, as a mean over directions, is 0.0936. The longitudinal polar modes that screen most lie between 13 and 23 meV.", "Electrons, at the zone-boundary point k = (0, 1, 0): the conductivity mass is 0.84, and α uses ⟨√m⟩² = 1.0. Summed over the polar modes, α is 2.47, and with a mean phonon of 20 meV the length √(ħ/2mω) is 13.6 Å. The polaron is bound by 51.4 meV, and its mass is 1.5. With the band's anisotropy, the coupling adds to the polaron's mass, to first order, as α = 3.02 would in a round band. By direction and band, the masses run from about 0.47 to 3.7 or more, so one mass stands for them only roughly.", "Holes, at Γ: the conductivity mass is 1.4, and α uses ⟨√m⟩² = 1.3, over 2 bands. Summed over the polar modes, α is 2.74, and with a mean phonon of 20 meV the length √(ħ/2mω) is 12.2 Å. The polaron is bound by 57.1 meV, and its mass is 2.9. With the band's anisotropy, the coupling adds to the polaron's mass, to first order, as α = 3.50 would in a round band. The bands' mixing, which is left out, would make the polaron heavier. By direction and band, the masses run from about 0.28 to 3.9 or more, so one mass stands for them only roughly. The band is no ellipsoid, and by a rough estimate its warping could change the polaron's mass by a tenth to a fifth.", "Each band within 0.12 eV of an edge is calculated out to 0.4 Å⁻¹ from it, and interpolated smoothly between the calculated directions. The conductivity mass is from the carriers' mean squared speed in those bands, by Boltzmann's weights. Their kT is set to two fifths of the phonons' energy, so that a parabolic band's current would be carried at that energy.", "For the coupling and the range of masses, a band is taken as a parabola in each direction, which understates α and the polaron's mass where it flattens further out. Where it doesn't reach the phonons' energy, the parabola is fitted where it comes nearest to that, and is rough. In the coupling, a split-off band counts by its Boltzmann factor at 300 K, or is left out if it's over 0.04 eV away and flat in some direction. A polaron's mass is the conductivity mass times the factor that Feynman's whole solution gives for the ellipsoid that best fits its band."]}, "run_times": {"this_property": ["r²SCAN+rVV10 finite-difference Γ-point phonons with their ground state (10 atoms, 48 k-points): 2.3 min on 4 vCPUs (Intel Xeon 6975P-C).", "r²SCAN DFPT permittivity and Born charges with their ground state (10 atoms, 48 k-points, further k-points of its own for the field's response): 22 s on 4 vCPUs (Intel Xeon 6975P-C).", "r²SCAN+rVV10 single point with band energies, 2 runs (10 atoms, 32 k-points, bands at 56 k-points): 23 to 47 s each on 4 vCPUs (Intel Xeon).", "Together these used 15 vCPU-minutes."]}}